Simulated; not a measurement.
{"formula": "MgCl2·H2O", "space_group": "Pnma", "property": "phonon spectrum", "method": {"name": "harmonic phonons by finite displacements in r²SCAN+rVV10", "program": "The DFT code for the forces and phonopy 4.13 for the interpolation, with our own scripts for the force constants and sums", "known_error": "In our tests of r²SCAN on insulators without moments, the highest optical frequency at Γ, without any longitudinal shift, was typically 1.3% from the measured one (91 crystals) and the entropy at 298 K 1.2% (62), with nine in ten within about 6 and 4%, but one soft polar mode was 30% too low."}, "notes": ["The force constants are from frozen waves at 8 distinct wavevectors, on a superlattice that is at least 7 Å across.", "The LO–TO splitting is from Born charges and ε∞ found by perturbation theory with r²SCAN.", "The optical frequencies at Γ are without the shift of the longitudinal modes.", "The sums over the modes are given whether or not the crystal survives to each temperature, and leave out anharmonicity and thermal expansion.", "An instability between the calculated wavevectors could be missed, as could a weak one to a uniform strain.", "The Debye temperature is that of a Debye spectrum with the same mean frequency, and can lie far from the usual one, which rests on the sound waves.", "The dispersion's lines are in the reciprocal axes of the conventional cell, and run from Γ up to the wave that doubles the primitive cell. A point with * is interpolated, which is least sure for the lowest branches, and can make a real mode imaginary. At ζ = 0 the longitudinal modes have their shift for that direction. On a superlattice under 10 Å across, a low mode with * can be off by half or more, as one was in our test of HfVGe.", "Wavevectors q are in the reciprocal axes of the conventional cell.", "The remaining notes are on the crystal's structure and ground state.", "The gap in r²SCAN+rVV10 is typically 20 to 30% too narrow, by our tests."], "caution": "Some of these results are doubtful; see the notes after them.", "values": {"has_imaginary_modes": null, "highest_frequency_cm-1": 3668, "optical_frequencies_at_gamma_cm-1": [34, 53, 53, 66, 72, 93, 103, 103, 109, 113, 115, 121, 131, 139, 142, 144, 147, 153, 154, 157, 172, 174, 188, 198, 212, 216, 218, 224, 225, 235, 241, 243, 244, 246, 248, 248, 250, 299, 300, 302, 306, 306, 310, 313, 327, 395, 401, 404, 404, 468, 470, 472, 476, 603, 624, 630, 642, 1608, 1614, 1619, 1628, 3563, 3570, 3575, 3588, 3615, 3618, 3651, 3660], "highest_longitudinal_frequency_at_gamma_cm-1": 3668, "frequencies_at_zone_boundary_cm-1": {"q = (1/2, 0, 1/2)": [16, 16, 61, 61, 76, 76, 78, 78, 89, 89, 106, 106, 106, 106, 119, 119, 131, 131, 140, 140, 157, 157, 173, 173, 197, 197, 198, 198, 211, 211, 213, 213, 241, 241, 246, 246, 246, 246, 260, 260, 301, 301, 303, 303, 318, 318, 324, 324, 399, 399, 403, 403, 472, 472, 473, 473, 619, 619, 647, 647, 1618, 1618, 1618, 1618, 3574, 3574, 3577, 3577, 3638, 3638, 3650, 3650], "q = (1/2, 0, 0)": [16, 16, 43, 43, 76, 76, 83, 83, 88, 88, 104, 104, 108, 108, 123, 123, 139, 139, 140, 140, 157, 157, 174, 174, 182, 182, 202, 202, 206, 206, 222, 222, 243, 243, 246, 246, 246, 246, 263, 263, 300, 300, 303, 303, 309, 309, 333, 333, 398, 398, 405, 405, 469, 469, 476, 476, 614, 614, 650, 650, 1615, 1615, 1620, 1620, 3567, 3567, 3581, 3581, 3637, 3637, 3655, 3655], "q = (0, 0, 1/2)": [23, 23, 32, 32, 65, 65, 69, 69, 90, 90, 103, 103, 111, 111, 124, 124, 136, 136, 143, 143, 154, 154, 165, 165, 194, 194, 199, 199, 220, 220, 226, 226, 237, 237, 243, 243, 249, 249, 252, 252, 299, 299, 305, 305, 309, 309, 331, 331, 398, 398, 404, 404, 470, 470, 478, 478, 626, 626, 634, 634, 1611, 1611, 1626, 1626, 3573, 3573, 3583, 3583, 3617, 3617, 3664, 3664], "q = (0, 1/2, 1/2)": [84, 84, 88, 88, 118, 118, 123, 123, 124, 124, 141, 141, 144, 144, 149, 149, 158, 158, 168, 168, 172, 172, 172, 172, 182, 182, 199, 199, 212, 212, 223, 223, 236, 236, 236, 236, 255, 255, 257, 257, 308, 308, 319, 319, 438, 438, 448, 448, 453, 453, 465, 465, 468, 468, 497, 497, 601, 601, 610, 610, 1604, 1604, 1609, 1609, 3556, 3556, 3568, 3568, 3615, 3615, 3638, 3638], "q = (1/2, 1/2, 1/2)": [86, 86, 86, 86, 113, 113, 113, 113, 125, 125, 125, 125, 149, 149, 149, 149, 158, 158, 158, 158, 175, 175, 175, 175, 197, 197, 197, 197, 223, 223, 223, 223, 235, 235, 235, 235, 255, 255, 255, 255, 312, 312, 312, 312, 443, 443, 443, 443, 460, 460, 460, 460, 484, 484, 484, 484, 605, 605, 605, 605, 1607, 1607, 1607, 1607, 3561, 3561, 3561, 3561, 3627, 3627, 3627, 3627], "q = (0, 1/2, 0)": [89, 89, 92, 92, 112, 112, 118, 118, 128, 128, 140, 140, 146, 146, 148, 148, 158, 158, 169, 169, 172, 172, 172, 172, 184, 184, 198, 198, 210, 210, 225, 225, 236, 236, 236, 236, 256, 256, 257, 257, 309, 309, 317, 317, 440, 440, 448, 448, 454, 454, 466, 466, 468, 468, 496, 496, 601, 601, 610, 610, 1604, 1604, 1609, 1609, 3556, 3556, 3569, 3569, 3614, 3614, 3638, 3638], "q = (1/2, 1/2, 0)": [91, 91, 91, 91, 109, 109, 109, 109, 123, 123, 123, 123, 150, 150, 150, 150, 158, 158, 158, 158, 175, 175, 175, 175, 197, 197, 197, 197, 223, 223, 223, 223, 235, 235, 235, 235, 255, 255, 255, 255, 312, 312, 312, 312, 443, 443, 443, 443, 459, 459, 459, 459, 483, 483, 483, 483, 605, 605, 605, 605, 1607, 1607, 1607, 1607, 3561, 3561, 3561, 3561, 3628, 3628, 3628, 3628]}, "dispersion_cm-1": {"(ζ, 0, 0)": {"ζ = 0": [0, 0, 0, 34, 53, 53, 66, 72, 93, 103, 103, 109, 113, 115, 121, 131, 139, 142, 144, 149, 153, 155, 157, 172, 173, 188, 198, 212, 216, 218, 224, 235, 236, 241, 243, 244, 248, 249, 250, 273, 299, 300, 302, 306, 306, 310, 313, 350, 395, 401, 404, 404, 467, 470, 472, 486, 603, 624, 642, 653, 1612, 1614, 1619, 1628, 3563, 3570, 3575, 3588, 3615, 3651, 3656, 3660], "ζ = 1/4*": [6, 22, 28, 47, 60, 68, 70, 75, 82, 101, 103, 103, 108, 112, 128, 134, 140, 142, 142, 144, 155, 156, 160, 167, 179, 185, 200, 210, 212, 213, 217, 233, 241, 242, 244, 245, 247, 248, 255, 270, 299, 301, 301, 305, 307, 309, 320, 345, 396, 400, 405, 405, 468, 469, 473, 483, 607, 621, 645, 653, 1613, 1616, 1618, 1625, 3565, 3569, 3577, 3586, 3622, 3651, 3654, 3656], "ζ = 1/2": [16, 16, 43, 43, 76, 76, 83, 83, 88, 88, 104, 104, 108, 108, 123, 123, 139, 139, 140, 140, 157, 157, 174, 174, 182, 182, 202, 202, 206, 206, 222, 222, 243, 243, 246, 246, 246, 246, 263, 263, 300, 300, 303, 303, 309, 309, 333, 333, 398, 398, 405, 405, 469, 469, 476, 476, 614, 614, 650, 650, 1615, 1615, 1620, 1620, 3567, 3567, 3581, 3581, 3637, 3637, 3655, 3655]}, "(0, ζ, 0)": {"ζ = 0": [0, 0, 0, 34, 53, 53, 66, 72, 93, 103, 109, 113, 113, 115, 121, 131, 139, 144, 147, 147, 153, 155, 157, 172, 173, 188, 198, 212, 216, 218, 224, 225, 235, 241, 244, 246, 248, 249, 250, 259, 299, 300, 306, 306, 310, 313, 327, 388, 401, 404, 404, 462, 467, 470, 472, 476, 603, 624, 630, 642, 1608, 1614, 1619, 1628, 3563, 3570, 3575, 3588, 3615, 3618, 3651, 3660], "ζ = 1/4*": [48, 57, 64, 68, 85, 95, 99, 111, 113, 114, 115, 125, 133, 134, 136, 139, 157, 158, 161, 164, 172, 174, 174, 177, 183, 186, 194, 194, 216, 218, 218, 223, 233, 235, 236, 241, 275, 276, 279, 282, 285, 290, 296, 302, 382, 383, 391, 421, 436, 436, 438, 462, 464, 467, 475, 478, 599, 617, 618, 622, 1605, 1610, 1613, 1618, 3559, 3565, 3568, 3580, 3614, 3616, 3643, 3645], "ζ = 1/2": [89, 89, 92, 92, 112, 112, 118, 118, 128, 128, 140, 140, 146, 146, 148, 148, 158, 158, 169, 169, 172, 172, 172, 172, 184, 184, 198, 198, 210, 210, 225, 225, 236, 236, 236, 236, 256, 256, 257, 257, 309, 309, 317, 317, 440, 440, 448, 448, 454, 454, 466, 466, 468, 468, 496, 496, 601, 601, 610, 610, 1604, 1604, 1609, 1609, 3556, 3556, 3569, 3569, 3614, 3614, 3638, 3638]}, "(0, 0, ζ)": {"ζ = 0": [0, 0, 0, 34, 53, 53, 66, 72, 93, 103, 103, 109, 113, 115, 121, 131, 139, 142, 144, 147, 153, 155, 157, 172, 173, 188, 198, 216, 218, 219, 225, 225, 235, 241, 243, 244, 246, 248, 249, 260, 299, 300, 302, 306, 306, 313, 327, 335, 395, 401, 404, 404, 470, 472, 476, 478, 624, 625, 630, 642, 1608, 1614, 1624, 1628, 3570, 3575, 3577, 3588, 3615, 3618, 3660, 3668], "ζ = 1/4*": [13, 17, 31, 34, 44, 67, 68, 71, 86, 103, 103, 109, 109, 113, 122, 130, 132, 143, 144, 144, 153, 154, 160, 170, 181, 194, 198, 209, 218, 222, 225, 225, 236, 240, 243, 244, 247, 248, 249, 258, 299, 300, 303, 305, 307, 312, 328, 334, 396, 402, 402, 405, 470, 471, 477, 478, 624, 628, 629, 640, 1609, 1613, 1625, 1627, 3571, 3575, 3579, 3587, 3616, 3617, 3661, 3667], "ζ = 1/2": [23, 23, 32, 32, 65, 65, 69, 69, 90, 90, 103, 103, 111, 111, 124, 124, 136, 136, 143, 143, 154, 154, 165, 165, 194, 194, 199, 199, 220, 220, 226, 226, 237, 237, 243, 243, 249, 249, 252, 252, 299, 299, 305, 305, 309, 309, 331, 331, 398, 398, 404, 404, 470, 470, 478, 478, 626, 626, 634, 634, 1611, 1611, 1626, 1626, 3573, 3573, 3583, 3583, 3617, 3617, 3664, 3664]}}, "density_of_states": {"bin_width_cm-1": 200, "percent_of_modes": [38, 26, 14, 5, 0, 0, 0, 0, 6, 0, 0, 0, 0, 0, 0, 0, 0, 6, 6]}, "mean_frequency_cm-1": 704, "mean_frequency_by_element_cm-1": {"Mg": 260, "O": 390, "H": 1615, "Cl": 172}, "debye_temperature_of_the_mean_frequency_K": 1351, "widest_gap_cm-1": 1929, "branch_groups": [{"branches": 56, "range_cm-1": [0, 497], "kinetic_energy_percent": {"Cl": 43, "Mg": 21, "O": 19, "H": 17}}, {"branches": 4, "range_cm-1": [598, 653], "kinetic_energy_percent": {"H": 86, "O": 11}}, {"branches": 4, "range_cm-1": [1604, 1627], "kinetic_energy_percent": {"H": 93}}, {"branches": 4, "range_cm-1": [3556, 3588], "kinetic_energy_percent": {"H": 96}}, {"branches": 4, "range_cm-1": [3614, 3668], "kinetic_energy_percent": {"H": 93}}], "zero_point_energy_meV_per_atom": 131.0, "vibrational_free_energy_meV_per_atom": {"50 K": 131, "100 K": 129, "200 K": 117, "298 K": 98, "600 K": 7, "1000 K": -163}, "vibrational_entropy_J_per_K_mol_atoms": {"50 K": 1.8, "100 K": 6.4, "200 K": 15.1, "298 K": 21.8, "600 K": 35.3, "1000 K": 46.1}, "isochoric_heat_capacity_J_per_K_mol_atoms": {"50 K": 3.9, "100 K": 9.6, "200 K": 15.5, "298 K": 17.9, "600 K": 20.4, "1000 K": 21.8}, "isochoric_specific_heat_at_298_K_J_per_g_K": 0.948, "mean_on_site_force_constant_N_per_m": {"Mg": 119, "O": 598, "H": 272, "Cl": 72}, "rms_displacement_along_one_axis_at_298_K_Å": null, "rms_displacement_along_one_axis_at_0_K_Å": null, "rms_displacement_by_axis_at_298_K_Å": null}, "measured": ["Measured: heat capacity 27.55 cal/(mol K) for MgCl2(H2O)1 (298 K).", "Measured: heat capacity 114.9 J/(mol K) for MgCl2(H2O)1 (298.2 K).", "Measured: standard entropy 32.8 cal/(mol K) for MgCl2(H2O)1 (298 K).", "Measured: standard entropy 22.87 J/(K·mol of atoms) (298 K)."], "structure": {"cell": {"a": 8.827, "b": 3.61, "c": 11.238}, "sites": [["Mg", "4c", 0.1839, 0.25, 0.0216], ["O", "4c", 0.3357, 0.25, 0.1531], ["H", "4c", 0.3106, 0.25, 0.2373], ["H", "4c", 0.4452, 0.25, 0.1447], ["Cl", "4c", 0.1873, 0.25, 0.4098], ["Cl", "4c", 0.4672, 0.25, 0.627]], "relaxed_in": "r²SCAN+rVV10", "starting_structure": "a measured one from the Crystallography Open Database"}, "ground_state": {"method": "r²SCAN+rVV10", "program": "dft", "energy_above_hull_meV_per_atom": 0, "magnetic_order": "none"}, "notes_on_the_results": {"notes": ["The zone's boundary is listed only where a wave doubles the cell. The softest mode there has 59% of its kinetic energy on Cl, 21% on Mg and 20% on O, and moves the atoms mostly along b. O moves furthest.", "A mode at Γ or on the zone's boundary is too soft, beside the calculation's noise, to be sure of its frequency or that it's real, so the displacements are unsettled and may be far off, and the sums at 50 to 200 K are less sure than the rest."]}, "run_times": {"this_property": ["r²SCAN+rVV10 single point (24 atoms, 32 k-points): 19 s on 4 vCPUs (AMD EPYC).", "r²SCAN+rVV10 single point, 97 runs: from 7 s (24 atoms, 32 k-points) to 22 s (48 atoms, 16 k-points) on 16 vCPUs (AMD EPYC), summing to 20 min.", "r²SCAN DFPT permittivity and Born charges with their ground state (24 atoms, 32 k-points, further k-points of its own for the field's response): 19 s on 16 vCPUs (AMD EPYC).", "phonopy, phonon spectrum and thermal properties from given force constants (24 atoms): 4 s on 4 vCPUs (AMD EPYC).", "phonopy, phonon density of states from given force constants (24 atoms): 2 s on 4 vCPUs (AMD EPYC).", "phonopy, phonon dispersion from given force constants (24 atoms): 2 s on 4 vCPUs (AMD EPYC).", "Together these used 5.5 vCPU-hours."]}}